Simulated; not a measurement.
{"formula": "V2FeRuAs2", "space_group": "Pm", "property": "spin–orbit splittings at the band edges", "method": {"name": "r²SCAN with spin–orbit coupling", "program": "dft", "known_error": "In our tests on 11 semiconductors with no atom heavier than tellurium, r²SCAN's split-off energies were typically 5% under the measured ones (in Carrier and Wei, arXiv:cond-mat/0403409), while its gaps are usually too narrow, and its spin splittings have had only one test against measurement (Sakano et al., arXiv:1205.3005)."}, "notes": ["The bands, and so the gap, were made self-consistent with spin–orbit coupling, with no atom moved.", "The remaining notes are on the crystal's structure and ground state.", "r²SCAN puts the magnetic metals Cr, Fe and Co too low in energy beside many of their compounds, so one that has been made can seem unstable, most of all where that element is among its competing phases."], "caution": "The crystal's structure or ground state is in some doubt; see the notes after the results.", "structure": {"cell": {"a": 6.881, "b": 3.948, "c": 13.185, "beta": 99.61}, "sites": [["V", "1a", 0, 0, 0], ["V", "1a", 0.2405, 0, 0.7501], ["V", "1a", 0.488, 0, 0.486], ["V", "1a", 0.7533, 0, 0.2479], ["V", "1b", 0.236, 0.5, 0.2465], ["V", "1b", 0.4799, 0.5, 0.9936], ["V", "1b", 0.7394, 0.5, 0.7453], ["V", "1b", 0.9894, 0.5, 0.4861], ["Fe", "1a", 0.0566, 0, 0.1856], ["Fe", "1a", 0.2993, 0, 0.9336], ["Fe", "1a", 0.8053, 0, 0.4275], ["Fe", "1b", 0.3013, 0.5, 0.4261], ["Ru", "1a", 0.5505, 0, 0.679], ["Ru", "1b", 0.0521, 0.5, 0.6812], ["Ru", "1b", 0.555, 0.5, 0.1828], ["Ru", "1b", 0.8035, 0.5, 0.9349], ["As", "1a", 0.1177, 0, 0.3682], ["As", "1a", 0.355, 0, 0.1173], ["As", "1a", 0.6023, 0, 0.8711], ["As", "1a", 0.8616, 0, 0.608], ["As", "1b", 0.1242, 0.5, 0.8733], ["As", "1b", 0.3595, 0.5, 0.6072], ["As", "1b", 0.6186, 0.5, 0.373], ["As", "1b", 0.8805, 0.5, 0.1256]], "relaxed_in": "r²SCAN", "starting_structure": "a calculated one from the Open Quantum Materials Database"}, "values": {"r²SCAN_gap_without_the_coupling_eV": 0.4, "r²SCAN_gap_with_the_coupling_eV": 0.4, "valence_top_at": "Γ", "conduction_bottom_at": "Γ", "valence_spin_splitting_meV": 0, "valence_spin_splitting_coefficient_α_eV_Å": "under 0.05", "conduction_spin_splitting_meV": 0, "conduction_spin_splitting_coefficient_α_eV_Å": "under 0.05"}, "ground_state": {"method": "r²SCAN", "program": "dft", "energy_above_hull_meV_per_atom": 47, "magnetic_order": "none"}, "notes_on_the_results": {"notes": ["Without the coupling, neither edge is a threefold level that lies clear of the other bands, so no split-off energy is given.", "Spins at the valence edge: the band's two branches lie within 1 meV of each other. Near Γ they have no splitting that is linear in k, or one with a coefficient under 0.05 eV Å. The fit gives about 0.014, which is too small to be resolved here.", "Spins at the conduction edge: the band's two branches lie within 1 meV of each other. Near Γ they have no splitting that is linear in k, or one with a coefficient under 0.05 eV Å. The fit gives about 0.006, which is too small to be resolved here.", "The remaining notes are on the crystal's structure and ground state.", "In r²SCAN, a gap as narrow as this crystal's is often half the real one, or less."]}, "run_times": {"this_property": ["r²SCAN+SOC single point with band energies (24 atoms, 40 k-points, with a search for the band edges over many further k-points): 4.7 min on 16 vCPUs (AMD EPYC)."]}}